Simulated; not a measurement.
{"material": "amorphous Si₄₃B₃₁Al₂₀Y₆ oxynitride with 45% N", "family": "silicate glasses and oxynitrides", "design": {"base": "Si", "second": "Al", "second_percent": 20, "third": "Y", "third_percent": 6, "fourth": "B", "fourth_percent": 31, "nitrogen": 45}, "nominal_atomic_percent": {"Al": 8.33, "B": 12.92, "N": 26.25, "O": 32.08, "Si": 17.92, "Y": 2.5}, "method": "One cell of this glass, which learned potentials quenched from the melt and DFT then relaxed. One cell's values scatter about the glass's. Springs kept the hot anions from pairing. So fast a quench leaves more disorder than a real glass has, and the composition may really crystallise or unmix. VASP then calculated the cells in r²SCAN+rVV10 at one k-point, without spin. A cell counts as relaxed if no force is over 0.15 eV/Å. A learned potential proposes how the ions follow a strain or a field, and directions in which it slides are pinned. That can leave one cell's modulus a fifth too high. The moduli are Voigt's averages, an upper bound. Neighbours are counted within 1.32 times the cation's usual distance to its three nearest anions, and their means are over the cations. The mean bond length averages each kind of bond's median. The formation energy is from the elements' crystals and molecules, whose runs had their own cutoff and k-meshes, with no correction. The electrons' responses are plain r²SCAN's. The spectrum is of independent electrons on a finer mesh, with the empty bands raised by HSE06's shift. Tauc's line is fitted where α is 30,000 to 200,000 per cm, and no gap is given where it ends well below the cells' lowest transitions. The index is at 633 nm, from ε∞ in a finite field, with that spectrum's dispersion.", "check_against_measurements": {"summary": "Against measurements on dense films and bulk glasses of oxides and oxynitrides, this method's mean error, and its root-mean-square error in a change, were: density 1% low and 5% (45 cases); Young's modulus 18% low and 21% (29 cases); index 1% high and 3% (34 cases); dielectric constant κ 3% low and 37% (76 cases); Tauc gap 13% low and 23% (31 cases, and 1 with no value). Over amorphous materials of all sorts, they were 1% high and 2% for 50 bond lengths, and 1% high and 13% for 53 coordination numbers. No formation energy or thermal conductivity was compared.", "properties": {"density": {"bar": "met", "least_change_taken_as_resolved": "12%"}, "Young's modulus": {"bar": "missed, with an error in a change of 21% (23% among films), against a bar of 11% and 64% for predicting no change", "least_change_taken_as_resolved": "26%"}, "refractive index": {"bar": "missed, with an error in a change of 4.1% among films, against a bar of 3.5% and 19% for predicting no change", "least_change_taken_as_resolved": "7%"}, "dielectric constant κ": {"bar": "missed, with an error in a change of 37% (45% among films), against a bar of 15% and 90% for predicting no change", "least_change_taken_as_resolved": "45%"}, "Tauc gap": {"bar": "missed, with an error in a change of 23%, against a bar of 9% and 39% for predicting no change", "least_change_taken_as_resolved": "26%"}, "mean bond length": {"bar": "missed, with an error in a change of 2.7% among films, against a bar of 2% and 22% for predicting no change", "least_change_taken_as_resolved": "4%"}, "mean coordination number": {"bar": "missed, with an error in a change of 13% (15% among films), against a bar of 10% and 69% for predicting no change", "least_change_taken_as_resolved": "17%"}}}, "caution": "Some of these results are doubtful; see the notes after them.", "atoms_in_the_cell": {"Al": 9, "B": 14, "N": 27, "O": 33, "Si": 18, "Y": 2}, "density_g_per_cm3": 2.848, "youngs_modulus_gpa": 158.308, "mean_coordination": 3.86, "mean_bond_length_angstrom": 1.704, "formation_energy_ev_per_atom": -2.07, "static_dielectric_constant": 6.956, "refractive_index": 1.783, "tauc_gap_ev": 5.293, "bulk_modulus_gpa": 116.957, "shear_modulus_gpa": 62.11, "electronic_dielectric_constant": 3.114, "hse06_gap_between_levels_at_gamma_ev": 4.567, "failures": [], "structure_from_the_learned_potential": {"cubic_cell_side_angstrom": 10.505, "positions_angstrom": {"Al": [[10.188, 6.623, 2.164], [8.717, 4.856, 0.312], [4.245, 8.945, 4.383], [3.077, 5.193, 10.16], [5.604, 3.553, 5.258], [2.088, 9.375, 0.278], [10.144, 8.545, 4.652], [10.292, 10.359, 9.476], [9.306, 2.106, 0.972]], "B": [[1.706, 5.705, 4.308], [5.126, 10.065, 2.204], [1.88, 7.14, 6.169], [7.001, 10.303, 5.334], [6.452, 6.538, 0.755], [3.047, 0.856, 2.2], [4.475, 7.855, 10.459], [5.593, 9.949, 6.575], [6.551, 3.21, 0.775], [0.654, 4.134, 9.16], [3.053, 2.541, 4.156], [5.794, 4.945, 2.563], [6.854, 3.0, 7.404], [1.69, 9.484, 5.058]], "N": [[7.235, 5.868, 10.296], [7.191, 3.082, 5.965], [6.007, 7.851, 0.066], [9.757, 4.103, 9.409], [6.896, 10.5, 6.737], [3.885, 9.132, 10.161], [4.569, 7.436, 5.388], [9.141, 0.573, 2.137], [4.489, 4.741, 6.223], [4.037, 4.109, 8.847], [4.484, 0.848, 2.132], [9.847, 8.312, 2.811], [1.363, 8.11, 5.325], [5.67, 3.683, 1.92], [4.664, 9.356, 7.452], [7.946, 3.234, 0.818], [2.471, 2.115, 2.831], [6.553, 10.016, 1.869], [4.466, 2.572, 4.265], [9.45, 3.124, 4.132], [1.145, 2.773, 8.548], [9.082, 9.945, 8.239], [1.466, 5.325, 9.154], [3.813, 1.2, 8.922], [6.414, 10.325, 9.415], [0.591, 5.61, 3.47], [5.293, 6.642, 8.094]], "O": [[10.048, 6.295, 0.39], [0.261, 2.872, 1.657], [2.265, 10.354, 1.791], [5.639, 2.284, 7.626], [5.808, 2.568, 10.302], [3.97, 6.624, 0.088], [10.332, 7.54, 8.444], [2.5, 4.466, 1.151], [9.149, 8.252, 6.045], [7.916, 10.305, 4.369], [5.584, 5.057, 3.979], [2.918, 9.982, 4.853], [3.04, 5.668, 3.942], [6.672, 4.328, 8.011], [4.54, 8.947, 2.693], [2.731, 7.277, 7.27], [8.874, 5.386, 2.376], [8.889, 5.211, 5.217], [9.744, 1.49, 9.819], [1.584, 5.789, 5.781], [7.97, 2.031, 8.225], [6.063, 6.163, 1.995], [1.53, 0.041, 9.205], [0.505, 10.183, 4.788], [2.125, 2.795, 5.128], [7.732, 7.655, 8.152], [0.229, 9.685, 0.523], [8.432, 9.024, 0.436], [1.607, 7.717, 10.433], [9.744, 3.112, 6.87], [6.779, 1.754, 3.243], [2.322, 2.05, 0.298], [5.598, 9.935, 5.125]], "Si": [[5.166, 4.961, 7.804], [4.836, 2.574, 9.034], [8.756, 3.584, 5.625], [2.161, 1.557, 9.285], [4.324, 7.687, 7.088], [9.628, 2.669, 8.497], [9.585, 4.784, 3.753], [9.123, 8.326, 7.639], [6.862, 9.39, 0.323], [1.872, 3.049, 1.482], [4.387, 5.846, 4.88], [0.596, 6.753, 9.672], [4.645, 10.161, 9.042], [6.682, 6.939, 9.09], [7.628, 0.336, 8.233], [9.554, 9.452, 1.613], [5.275, 2.232, 2.816], [7.605, 0.441, 2.85]], "Y": [[2.298, 4.032, 6.977], [0.394, 1.607, 3.747]]}}, "structure_relaxed_by_dft": {"cubic_cell_side_angstrom": 10.497, "positions_angstrom": {"Al": [[10.2, 6.615, 2.142], [8.715, 4.853, 0.323], [4.244, 8.942, 4.375], [3.075, 5.202, 10.161], [5.601, 3.547, 5.262], [2.086, 9.378, 0.281], [10.132, 8.531, 4.64], [10.291, 10.347, 9.455], [9.291, 2.099, 0.968]], "B": [[1.704, 5.706, 4.305], [5.118, 10.054, 2.199], [1.864, 7.128, 6.168], [6.997, 10.301, 5.329], [6.456, 6.537, 0.762], [3.038, 0.849, 2.206], [4.468, 7.859, 10.466], [5.585, 9.947, 6.568], [6.547, 3.213, 0.781], [0.653, 4.147, 9.165], [3.05, 2.543, 4.151], [5.8, 4.95, 2.571], [6.86, 2.997, 7.404], [1.691, 9.467, 5.052]], "N": [[7.232, 5.863, 10.296], [7.192, 3.081, 5.968], [6.005, 7.852, 0.067], [9.749, 4.108, 9.406], [6.887, 0.007, 6.727], [3.886, 9.141, 10.169], [4.574, 7.441, 5.392], [9.131, 0.566, 2.129], [4.488, 4.742, 6.226], [4.038, 4.115, 8.862], [4.473, 0.844, 2.14], [9.848, 8.296, 2.8], [1.361, 8.095, 5.313], [5.669, 3.691, 1.927], [4.665, 9.353, 7.451], [7.937, 3.222, 0.813], [2.464, 2.115, 2.829], [6.546, 10.016, 1.857], [4.459, 2.575, 4.264], [9.452, 3.116, 4.122], [1.14, 2.77, 8.553], [9.089, 9.946, 8.202], [1.471, 5.332, 9.145], [3.812, 1.203, 8.918], [6.421, 10.321, 9.404], [0.596, 5.608, 3.455], [5.288, 6.642, 8.096]], "O": [[10.043, 6.303, 0.373], [0.25, 2.864, 1.649], [2.243, 10.337, 1.809], [5.635, 2.286, 7.627], [5.791, 2.551, 10.316], [3.962, 6.625, 0.111], [10.331, 7.533, 8.416], [2.49, 4.455, 1.143], [9.135, 8.233, 6.027], [7.917, 10.283, 4.365], [5.591, 5.055, 3.993], [2.916, 9.98, 4.848], [3.045, 5.674, 3.949], [6.672, 4.335, 8.014], [4.539, 8.927, 2.687], [2.725, 7.262, 7.265], [8.887, 5.364, 2.346], [8.886, 5.209, 5.2], [9.728, 1.48, 9.809], [1.565, 5.772, 5.779], [7.965, 2.039, 8.217], [6.071, 6.17, 2.009], [1.536, 0.036, 9.192], [0.491, 10.17, 4.792], [2.113, 2.792, 5.128], [7.723, 7.661, 8.151], [0.229, 9.683, 0.514], [8.431, 9.005, 0.429], [1.607, 7.724, 10.418], [9.746, 3.106, 6.865], [6.766, 1.744, 3.254], [2.317, 2.031, 0.302], [5.591, 9.927, 5.111]], "Si": [[5.162, 4.962, 7.812], [4.832, 2.574, 9.039], [8.754, 3.579, 5.616], [2.163, 1.556, 9.273], [4.318, 7.685, 7.089], [9.622, 2.674, 8.498], [9.586, 4.773, 3.738], [9.114, 8.319, 7.621], [6.86, 9.385, 0.316], [1.863, 3.038, 1.48], [4.394, 5.851, 4.885], [0.602, 6.758, 9.651], [4.645, 10.161, 9.039], [6.678, 6.934, 9.091], [7.628, 0.34, 8.221], [9.55, 9.438, 1.607], [5.267, 2.233, 2.811], [7.597, 0.434, 2.85]], "Y": [[2.28, 4.014, 6.961], [0.392, 1.583, 3.74]]}}, "notes_on_the_results": {"known_limit": "Over the 6 cells of amorphous Si₄₃B₃₁Al₂₀Y₆ oxynitride with 45% N, 11 of the 79 B atoms have only two neighbours. The learned potential's fast quench often leaves such atoms, so boron's coordination here, and the properties that depend on it, needn't be a real glass's."}, "run_times": ["melt and quench on the learned potential PET-MAD-S 1.6 (with VASP's single points, to correct its pressure), 6 runs (101 to 103 atoms): 7,199 to 8,306 s each on 4 vCPUs (AMD EPYC).", "r²SCAN+rVV10 relaxation in VASP, 6 runs (101 to 103 atoms): 221 to 922 s each on 16 vCPUs (AMD EPYC, Intel Xeon).", "r²SCAN response to a field in VASP, 4 runs (101 to 103 atoms): 880 to 1,828 s each on 16 vCPUs (AMD EPYC).", "r²SCAN+rVV10 force constants in VASP, 4 runs (101 to 103 atoms): 406 to 502 s each on 16 vCPUs (AMD EPYC, Intel Xeon).", "r²SCAN+rVV10 elastic constants in VASP, 6 runs (101 to 103 atoms): 460 to 838 s each on 16 vCPUs (AMD EPYC, Intel Xeon).", "HSE06 levels in VASP, 4 runs (101 to 103 atoms): 104 to 136 s each on 16 vCPUs (AMD EPYC, Intel Xeon).", "r²SCAN optical spectrum in VASP, 4 runs (101 to 103 atoms): 310 to 420 s each on 16 vCPUs (AMD EPYC, Intel Xeon)."]}